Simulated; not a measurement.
{"formula": "Mg3Al2Si3O12", "space_group": "Ia-3d", "property": "relaxed structure and ground state", "method": {"name": "rVV10", "program": "VASP 6.6.1", "in_general": "The crystal is relaxed with density functional theory in VASP, a plane-wave PAW code, using rVV10, a nonlocal van der Waals functional, with spin. DFT starts from a learned potential's guess (PET-MAD or PET-OMat) where that lies near the starting structure, and from the starting structure too where the guess goes far. A few collinear magnetic orders are tried wherever a moment survives, and the relaxation keeps the starting symmetry unless such an order lowers it. All this is at 0 K, for perfectly ordered crystals, without zero-point energy, spin–orbit coupling or a Hubbard U. VASP gives the energies, forces and stresses, and our own optimiser moves the atoms and the cell, with the stress corrected for the finite cutoff."}, "values": {"volume_Å3_per_atom": 9.7, "density_g_per_cm3": 3.45, "formation_energy_eV_per_atom": -3.009, "band_gap_eV": 4.84, "least_direct_gap_eV": 4.89, "magnetic_order": "none"}, "structure": {"cell": {"a": 11.578}, "sites": [["Mg", "24c", 0.125, 0, 0.25], ["Al", "16a", 0, 0, 0], ["Si", "24d", 0.375, 0, 0.25], ["O", "96h", 0.0326, 0.5508, 0.3466]], "relaxed_in": "rVV10", "starting_structure": "a measured one from the Crystallography Open Database", "before_relaxation": {"space_group": "Ia-3d", "cell": {"a": 11.454}, "sites": [["Mg", "24c", 0.125, 0, 0.25], ["Al", "16a", 0, 0, 0], ["Si", "24d", 0.375, 0, 0.25], ["O", "96h", 0.0329, 0.5503, 0.3467]]}}, "measured": ["Measured at 300 K: a = 11.454 Å (Pavese et al., American Mineralogist 80, 457, 1995; COD 9001685). The relaxed volume is 3.3% larger. In the measured cell, the relaxed fractional coordinates put every atom within 0.01 Å of its measured place."], "notes_on_the_results": {"notes": ["Relaxed Mg₃Al₂Si₃O₁₂: space group Ia-3d, 80 atoms in the primitive cell, 9.70 Å³ per atom, 3.45 g/cm³", "Neighbours: Mg has 8 O (4 at 2.22 and 4 at 2.36 Å). Al has 6 O at 1.91 Å [AlO₆ octahedron]. Si has 4 O at 1.66 Å [SiO₄ tetrahedron, angles 99 to 115°]. O has 1 Si at 1.66 Å, 1 Al at 1.91 Å (Si–O–Al 130°) and 2 Mg at 2.22 and 2.36 Å. The shortest Mg–Si distance is 2.89 Å, Mg–Al 3.24 Å, Al–Si 3.24 Å, Mg–Mg 3.54 Å and Si–Si 3.54 Å.", "Formation energy: −3.009 eV per atom, from hcp Mg (space group P6_3/mmc), fcc Al (space group Fm-3m), Si (space group Fd-3m) and O₂ molecules.", "Magnetism: no moments survive from a start with parallel spins.", "Band gap (rVV10): 4.84 eV, indirect, from H to Γ. The least direct gap is 4.89 eV, at Γ."]}, "run_times": {"this_calculation": ["The learned potential PET-MAD, first guess at the structure, which DFT may not use (80 atoms): 13 s on 4 vCPUs (Intel Xeon).", "VASP, rVV10 single point, 2 runs (80 atoms): 4.3 min (3×3×3 k-mesh) and 4.5 min (2×2×2 k-mesh, spin-polarised, light settings) on 32 vCPUs (AMD EPYC).", "The learned potential PET-OMat, finite-difference Hessian to precondition DFT's relaxation (80 atoms): 14 s on 4 vCPUs (AMD EPYC).", "VASP, rVV10 relaxation (80 atoms, 2×2×2 k-mesh, 3 steps): 6.5 min on 32 vCPUs (Intel Xeon).", "VASP, rVV10 single point with band energies (80 atoms, 3×3×3 k-mesh, bands at 13 k-points): 12 min on 32 vCPUs (AMD EPYC).", "Together these used 14 vCPU-hours."]}}